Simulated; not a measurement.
{"material": "amorphous Ca₀.₇Si₀.₃O₀.₉₅N₀.₂₄ on GaN", "family": "amorphous insulators on GaN and silicon carbide", "design": {"channel": "GaN", "host": "Ca", "guest": "Si", "share": 0.3, "nitrogen": 0.2}, "what": "one periodic stack of amorphous Ca₀.₇Si₀.₃O₀.₉₅N₀.₂₄ and GaN(0001), with two interfaces", "formula": "Ca40Ga120H18N136O59Si17", "method": "Quenched from the melt with the learned potential PET-MAD, and partly relaxed in r²SCAN with the channel's inner planes held. The barriers use this stack's line-up, HSE06 edges for the channel, and dielectric-dependent PBE0 edges for the vibrating glass. The channel is two mirrored halves, whose backs are capped with hydrogen and face each other across a gap.", "check_against_measurements": {"summary": "Barriers for holes were compared with 18 photoemission values from three groups, mostly of simple oxides on GaN. A change of insulator within one group's values was 0.63 eV off, against 1.03 eV for predicting no change, but among the metal oxides alone it was hardly better than predicting no change. Barriers for electrons failed the same check (1.6 eV off, no better than no change), and oxynitrides, the interface's own dipole and the other properties are unchecked.", "properties": {"barrier for holes": {"bar": "missed, with an error in a change of 0.63 eV, where 0.5 was allowed and predicting no change gives 1.03", "least_change_taken_as_resolved": "0.65 eV"}}, "failed": {"barrier for electrons": "an error in a change of 1.63 eV, against a bar of 0.50 and 1.60 for predicting no change"}}, "known_limit": "Against 12 measured cases on GaN and SiC, ten of this method's conduction edges were within about 0.8 eV, as often high as low. MgO's was about 3 eV too low, and that of an oxide of Al and Ti 1.5 eV too high. So a change in the barrier for electrons between insulators was no better than predicting none.", "caveats": ["By our own rule, a cell is partly crystallised if its cations' strongest Bragg peak is over half a perfect crystal's. Glassy ones have 0.15 to 0.4 of it, and some lie between.", "The hybrid's gaps of these glasses can miss those of real films by about 2 eV either way. Silica's is 9.9 eV against a measured 8.9 (Afanas'ev and Stesmans, 2000), and MgO's barriers on GaN are 2.3 eV for holes and 0.1 for electrons, against a measured 1.2 and 2.8 (Supardan and colleagues, 2019)."], "quench_ps": 13.8, "partly_crystallised": false, "strongest_bragg_peak_of_the_cations": 0.175, "barriers_ev": {"electrons": 1.274, "holes": 0.386}, "r2scan_gap_at_one_k_point_ev": 0.993, "largest_force_left_ev_angstrom": 0.115, "structure_from_learned_potential": {"lattice_angstrom": [[9.567, 5.524, 0.0], [-9.567, 5.524, 0.0], [0.0, 0.0, 49.227]], "sites_fractional": [["Ga", 0.9977, 0.5048, 0.5697], ["Ga", 0.164, 0.8313, 0.5699], ["Ga", 0.998, 0.0013, 0.5691], ["Ga", 0.1687, 0.3382, 0.5716], ["Ga", 0.3432, 0.6789, 0.5735], ["Ga", 0.3276, 0.163, 0.5658], ["Ga", 0.4992, 0.5, 0.5691], ["Ga", 0.6668, 0.8374, 0.5712], ["Ga", 0.5018, 0.0004, 0.5711], ["Ga", 0.664, 0.3346, 0.5652], ["Ga", 0.8293, 0.6706, 0.5698], ["Ga", 0.8338, 0.1717, 0.5686], ["N", 0.1697, 0.667, 0.5578], ["N", 0.3326, 0.9963, 0.5573], ["N", 0.1625, 0.1688, 0.5566], ["N", 0.335, 0.5058, 0.5581], ["N", 0.5045, 0.839, 0.5564], ["N", 0.4965, 0.3331, 0.5551], ["N", 0.6635, 0.6683, 0.5571], ["N", 0.833, 0.0044, 0.5569], ["N", 0.6655, 0.1684, 0.5558], ["N", 0.8303, 0.5037, 0.5564], ["N", 0.9996, 0.8351, 0.5563], ["N", 0.0015, 0.3391, 0.5575], ["Ga", 0.1683, 0.6668, 0.5179], ["Ga", 0.3337, 0.9982, 0.5172], ["Ga", 0.1649, 0.1672, 0.5169], ["Ga", 0.3332, 0.5015, 0.5181], ["Ga", 0.5004, 0.8334, 0.5175], ["Ga", 0.4996, 0.334, 0.5159], ["Ga", 0.6663, 0.6674, 0.5173], ["Ga", 0.8326, 0.9999, 0.5172], ["Ga", 0.666, 0.1653, 0.5165], ["Ga", 0.834, 0.5015, 0.5166], ["Ga", 0.0004, 0.8337, 0.517], ["Ga", 0.0007, 0.3344, 0.5175], ["N", 0.0, 0.5, 0.5042], ["N", 0.1667, 0.8333, 0.5042], ["N", 0.0, 0.0, 0.5042], ["N", 0.1667, 0.3333, 0.5042], ["N", 0.3333, 0.6667, 0.5042], ["N", 0.3333, 0.1667, 0.5042], ["N", 0.5, 0.5, 0.5042], ["N", 0.6667, 0.8333, 0.5042], ["N", 0.5, 0.0, 0.5042], ["N", 0.6667, 0.3333, 0.5042], ["N", 0.8333, 0.6667, 0.5042], ["N", 0.8333, 0.1667, 0.5042], ["Ga", 0.0, 0.5, 0.4644], ["Ga", 0.1667, 0.8333, 0.4644], ["Ga", 0.0, 0.0, 0.4644], ["Ga", 0.1667, 0.3333, 0.4644], ["Ga", 0.3333, 0.6667, 0.4644], ["Ga", 0.3333, 0.1667, 0.4644], ["Ga", 0.5, 0.5, 0.4644], ["Ga", 0.6667, 0.8333, 0.4644], ["Ga", 0.5, 0.0, 0.4644], ["Ga", 0.6667, 0.3333, 0.4644], ["Ga", 0.8333, 0.6667, 0.4644], ["Ga", 0.8333, 0.1667, 0.4644], ["N", 0.1667, 0.6667, 0.4514], ["N", 0.3333, 1.0, 0.4514], ["N", 0.1667, 0.1667, 0.4514], ["N", 0.3333, 0.5, 0.4514], ["N", 0.5, 0.8333, 0.4514], ["N", 0.5, 0.3333, 0.4514], ["N", 0.6667, 0.6667, 0.4514], ["N", 0.8333, 1.0, 0.4514], ["N", 0.6667, 0.1667, 0.4514], ["N", 0.8333, 0.5, 0.4514], ["N", 0.0, 0.8333, 0.4514], ["N", 1.0, 0.3333, 0.4514], ["Ga", 0.1667, 0.6667, 0.4117], ["Ga", 0.3333, 1.0, 0.4117], ["Ga", 0.1667, 0.1667, 0.4117], ["Ga", 0.3333, 0.5, 0.4117], ["Ga", 0.5, 0.8333, 0.4117], ["Ga", 0.5, 0.3333, 0.4117], ["Ga", 0.6667, 0.6667, 0.4117], ["Ga", 0.8333, 1.0, 0.4117], ["Ga", 0.6667, 0.1667, 0.4117], ["Ga", 0.8333, 0.5, 0.4117], ["Ga", 0.0, 0.8333, 0.4117], ["Ga", 1.0, 0.3333, 0.4117], ["N", 0.0, 0.5, 0.3987], ["N", 0.1667, 0.8333, 0.3987], ["N", 0.0, 0.0, 0.3987], ["N", 0.1667, 0.3333, 0.3987], ["N", 0.3333, 0.6667, 0.3987], ["N", 0.3333, 0.1667, 0.3987], ["N", 0.5, 0.5, 0.3987], ["N", 0.6667, 0.8333, 0.3987], ["N", 0.5, 0.0, 0.3987], ["N", 0.6667, 0.3333, 0.3987], ["N", 0.8333, 0.6667, 0.3987], ["N", 0.8333, 0.1667, 0.3987], ["Ga", 0.0, 0.5, 0.3589], ["Ga", 0.1667, 0.8333, 0.3589], ["Ga", 0.0, 0.0, 0.3589], ["Ga", 0.1667, 0.3333, 0.3589], ["Ga", 0.3333, 0.6667, 0.3589], ["Ga", 0.3333, 0.1667, 0.3589], ["Ga", 0.5, 0.5, 0.3589], ["Ga", 0.6667, 0.8333, 0.3589], ["Ga", 0.5, 0.0, 0.3589], ["Ga", 0.6667, 0.3333, 0.3589], ["Ga", 0.8333, 0.6667, 0.3589], ["Ga", 0.8333, 0.1667, 0.3589], ["N", 0.1667, 0.6667, 0.3459], ["N", 0.3333, 1.0, 0.3459], ["N", 0.1667, 0.1667, 0.3459], ["N", 0.3333, 0.5, 0.3459], ["N", 0.5, 0.8333, 0.3459], ["N", 0.5, 0.3333, 0.3459], ["N", 0.6667, 0.6667, 0.3459], ["N", 0.8333, 1.0, 0.3459], ["N", 0.6667, 0.1667, 0.3459], ["N", 0.8333, 0.5, 0.3459], ["N", 0.0, 0.8333, 0.3459], ["N", 1.0, 0.3333, 0.3459], ["H", 0.3333, 1.0, 0.3252], ["H", 0.1667, 0.1667, 0.3252], ["H", 0.3333, 0.5, 0.3252], ["H", 0.5, 0.8333, 0.3252], ["H", 0.6667, 0.6667, 0.3252], ["H", 0.6667, 0.1667, 0.3252], ["H", 0.8333, 0.5, 0.3252], ["H", 0.0, 0.8333, 0.3252], ["H", 1.0, 0.3333, 0.3252], ["Ga", 0.9885, 0.5081, 0.9999], ["Ga", 0.179, 0.8371, 0.998], ["Ga", 0.0054, 0.9963, 0.996], ["Ga", 0.1671, 0.3512, 0.998], ["Ga", 0.3051, 0.6313, 0.9977], ["Ga", 0.3381, 0.1818, 0.9987], ["Ga", 0.5086, 0.508, 0.0036], ["Ga", 0.6685, 0.8347, 0.0005], ["Ga", 0.5056, 0.0146, 0.9955], ["Ga", 0.6729, 0.3323, 0.011], ["Ga", 0.8465, 0.6532, 0.9993], ["Ga", 0.8379, 0.1706, 0.9958], ["N", 0.1644, 0.6664, 0.0131], ["N", 0.3396, 0.0119, 0.0114], ["N", 0.165, 0.1742, 0.0102], ["N", 0.3411, 0.4978, 0.0157], ["N", 0.491, 0.8287, 0.0083], ["N", 0.5065, 0.3388, 0.0142], ["N", 0.6816, 0.6725, 0.0124], ["N", 0.838, 0.0023, 0.0108], ["N", 0.6705, 0.1629, 0.0135], ["N", 0.831, 0.4974, 0.0194], ["N", 0.0067, 0.8316, 0.0114], ["N", 0.9954, 0.3382, 0.0121], ["Ga", 0.1666, 0.667, 0.0524], ["Ga", 0.3343, 0.0013, 0.0515], ["Ga", 0.1654, 0.1679, 0.0511], ["Ga", 0.3331, 0.4999, 0.054], ["Ga", 0.4968, 0.8317, 0.0506], ["Ga", 0.4981, 0.3334, 0.0543], ["Ga", 0.6703, 0.6684, 0.0527], ["Ga", 0.8354, 0.0013, 0.0513], ["Ga", 0.6673, 0.1621, 0.0535], ["Ga", 0.8355, 0.5021, 0.0567], ["Ga", 0.0015, 0.8337, 0.0515], ["Ga", 0.9987, 0.3337, 0.0517], ["N", 0.0, 0.5, 0.0658], ["N", 0.1667, 0.8333, 0.0658], ["N", 0.0, 0.0, 0.0658], ["N", 0.1667, 0.3333, 0.0658], ["N", 0.3333, 0.6667, 0.0658], ["N", 0.3333, 0.1667, 0.0658], ["N", 0.5, 0.5, 0.0658], ["N", 0.6667, 0.8333, 0.0658], ["N", 0.5, 0.0, 0.0658], ["N", 0.6667, 0.3333, 0.0658], ["N", 0.8333, 0.6667, 0.0658], ["N", 0.8333, 0.1667, 0.0658], ["Ga", 0.0, 0.5, 0.1055], ["Ga", 0.1667, 0.8333, 0.1055], ["Ga", 0.0, 0.0, 0.1055], ["Ga", 0.1667, 0.3333, 0.1055], ["Ga", 0.3333, 0.6667, 0.1055], ["Ga", 0.3333, 0.1667, 0.1055], ["Ga", 0.5, 0.5, 0.1055], ["Ga", 0.6667, 0.8333, 0.1055], ["Ga", 0.5, 0.0, 0.1055], ["Ga", 0.6667, 0.3333, 0.1055], ["Ga", 0.8333, 0.6667, 0.1055], ["Ga", 0.8333, 0.1667, 0.1055], ["N", 0.1667, 0.6667, 0.1185], ["N", 0.3333, 1.0, 0.1185], ["N", 0.1667, 0.1667, 0.1185], ["N", 0.3333, 0.5, 0.1185], ["N", 0.5, 0.8333, 0.1185], ["N", 0.5, 0.3333, 0.1185], ["N", 0.6667, 0.6667, 0.1185], ["N", 0.8333, 1.0, 0.1185], ["N", 0.6667, 0.1667, 0.1185], ["N", 0.8333, 0.5, 0.1185], ["N", 0.0, 0.8333, 0.1185], ["N", 1.0, 0.3333, 0.1185], ["Ga", 0.1667, 0.6667, 0.1583], ["Ga", 0.3333, 1.0, 0.1583], ["Ga", 0.1667, 0.1667, 0.1583], ["Ga", 0.3333, 0.5, 0.1583], ["Ga", 0.5, 0.8333, 0.1583], ["Ga", 0.5, 0.3333, 0.1583], ["Ga", 0.6667, 0.6667, 0.1583], ["Ga", 0.8333, 1.0, 0.1583], ["Ga", 0.6667, 0.1667, 0.1583], ["Ga", 0.8333, 0.5, 0.1583], ["Ga", 0.0, 0.8333, 0.1583], ["Ga", 1.0, 0.3333, 0.1583], ["N", 0.0, 0.5, 0.1713], ["N", 0.1667, 0.8333, 0.1713], ["N", 0.0, 0.0, 0.1713], ["N", 0.1667, 0.3333, 0.1713], ["N", 0.3333, 0.6667, 0.1713], ["N", 0.3333, 0.1667, 0.1713], ["N", 0.5, 0.5, 0.1713], ["N", 0.6667, 0.8333, 0.1713], ["N", 0.5, 0.0, 0.1713], ["N", 0.6667, 0.3333, 0.1713], ["N", 0.8333, 0.6667, 0.1713], ["N", 0.8333, 0.1667, 0.1713], ["Ga", 0.0, 0.5, 0.211], ["Ga", 0.1667, 0.8333, 0.211], ["Ga", 0.0, 0.0, 0.211], ["Ga", 0.1667, 0.3333, 0.211], ["Ga", 0.3333, 0.6667, 0.211], ["Ga", 0.3333, 0.1667, 0.211], ["Ga", 0.5, 0.5, 0.211], ["Ga", 0.6667, 0.8333, 0.211], ["Ga", 0.5, 0.0, 0.211], ["Ga", 0.6667, 0.3333, 0.211], ["Ga", 0.8333, 0.6667, 0.211], ["Ga", 0.8333, 0.1667, 0.211], ["N", 0.1667, 0.6667, 0.224], ["N", 0.3333, 1.0, 0.224], ["N", 0.1667, 0.1667, 0.224], ["N", 0.3333, 0.5, 0.224], ["N", 0.5, 0.8333, 0.224], ["N", 0.5, 0.3333, 0.224], ["N", 0.6667, 0.6667, 0.224], ["N", 0.8333, 1.0, 0.224], ["N", 0.6667, 0.1667, 0.224], ["N", 0.8333, 0.5, 0.224], ["N", 0.0, 0.8333, 0.224], ["N", 1.0, 0.3333, 0.224], ["H", 0.3333, 1.0, 0.2448], ["H", 0.1667, 0.1667, 0.2448], ["H", 0.3333, 0.5, 0.2448], ["H", 0.5, 0.8333, 0.2448], ["H", 0.6667, 0.6667, 0.2448], ["H", 0.6667, 0.1667, 0.2448], ["H", 0.8333, 0.5, 0.2448], ["H", 0.0, 0.8333, 0.2448], ["H", 1.0, 0.3333, 0.2448], ["Si", 0.4757, 0.1497, 0.7311], ["Ca", 0.853, 0.0425, 0.8009], ["Si", 0.6707, 0.1786, 0.6181], ["O", 0.0837, 0.7287, 0.7588], ["Si", 0.6862, 0.1359, 0.9395], ["Si", 0.4917, 0.6168, 0.7245], ["O", 0.8575, 0.8645, 0.6528], ["Ca", 0.3536, 0.853, 0.8271], ["Si", 0.8559, 0.8892, 0.863], ["O", 0.1508, 0.8409, 0.8973], ["O", 0.9, 0.7089, 0.7216], ["O", 0.3018, 0.7225, 0.9128], ["O", 0.3832, 0.8855, 0.7815], ["O", 0.6218, 0.2973, 0.6056], ["O", 0.9572, 0.0177, 0.8429], ["N", 0.0635, 0.2178, 0.6673], ["Ca", 0.2495, 0.7657, 0.6459], ["Ca", 0.4306, 0.8132, 0.9478], ["O", 0.29, 0.2196, 0.906], ["Ca", 0.4662, 0.0808, 0.67], ["O", 0.011, 0.9682, 0.959], ["Ca", 0.3434, 0.5219, 0.6316], ["Ca", 0.6256, 0.9479, 0.7154], ["O", 0.1729, 0.3452, 0.6084], ["Si", 0.81, 0.3335, 0.8283], ["N", 0.366, 0.2431, 0.853], ["Si", 0.5397, 0.86, 0.6236], ["Ca", 0.1609, 0.1033, 0.638], ["O", 0.3774, 0.2415, 0.9629], ["Ca", 0.3222, 0.3918, 0.9411], ["O", 0.5087, 0.4919, 0.7384], ["Si", 0.001, 0.1613, 0.6991], ["O", 0.5011, 0.4559, 0.6068], ["O", 0.1697, 0.8974, 0.8272], ["Ca", 0.1513, 0.1867, 0.752], ["Ca", 0.449, 0.3316, 0.7747], ["O", 0.9784, 0.6592, 0.6511], ["O", 0.9221, 0.9307, 0.8936], ["Ca", 0.4195, 0.3631, 0.6871], ["O", 0.6116, 0.2325, 0.7513], ["O", 0.9006, 0.4775, 0.7333], ["N", 0.5535, 0.8814, 0.6582], ["Ca", 0.9979, 0.7643, 0.9412], ["O", 0.851, 0.7383, 0.8554], ["O", 0.1242, 0.6844, 0.7085], ["O", 0.8819, 0.5052, 0.8283], ["Ca", 0.1954, 0.9302, 0.7809], ["N", 0.8408, 0.6919, 0.6087], ["O", 0.4432, 0.6866, 0.8326], ["Ca", 0.4279, 0.6872, 0.8819], ["O", 0.7061, 0.2274, 0.6494], ["O", 0.5179, 0.6528, 0.9209], ["Si", 0.6087, 0.8153, 0.8324], ["N", 0.6787, 0.8324, 0.8644], ["Ca", 0.0977, 0.4398, 0.8689], ["O", 0.9646, 0.5247, 0.6069], ["Ca", 0.0336, 0.7069, 0.8496], ["O", 0.0172, 0.9968, 0.7778], ["O", 0.4203, 0.1591, 0.8061], ["Ca", 0.0206, 0.3677, 0.6341], ["O", 0.2224, 0.6869, 0.8637], ["Ca", 0.54, 0.8109, 0.7782], ["Ca", 0.643, 0.4066, 0.9497], ["Ca", 0.6407, 0.7223, 0.6727], ["O", 0.4603, 0.2836, 0.6479], ["O", 0.8276, 0.0912, 0.699], ["O", 0.1325, 0.8009, 0.6074], ["Ca", 0.3217, 0.051, 0.9403], ["Si", 0.4724, 0.3019, 0.6158], ["O", 0.3268, 0.443, 0.8771], ["Ca", 0.2986, 0.8012, 0.7396], ["O", 0.7522, 0.6648, 0.9346], ["O", 0.6884, 0.7764, 0.8077], ["N", 0.0106, 0.5478, 0.8987], ["O", 0.335, 0.1282, 0.7467], ["Ca", 0.1712, 0.1135, 0.818], ["O", 0.4135, 0.6836, 0.7416], ["Ca", 0.805, 0.056, 0.6541], ["Si", 0.9824, 0.675, 0.6185], ["Ca", 0.7005, 0.0731, 0.8662], ["O", 0.5552, 0.4195, 0.8929], ["O", 0.2141, 0.8414, 0.9611], ["N", 0.5291, 0.0535, 0.957], ["Si", 0.8358, 0.8413, 0.6199], ["O", 0.9762, 0.9814, 0.6069], ["Si", 0.3898, 0.3322, 0.8825], ["Ca", 0.8507, 0.2672, 0.7497], ["O", 0.6789, 0.0365, 0.9133], ["Ca", 0.7418, 0.4677, 0.6484], ["O", 0.335, 0.1717, 0.6033], ["O", 0.4083, 0.5599, 0.6954], ["Ca", 0.1661, 0.4964, 0.6977], ["N", 0.8963, 0.557, 0.9687], ["O", 0.8231, 0.2675, 0.7993], ["O", 0.4566, 0.0037, 0.7184], ["Ca", 0.1575, 0.0281, 0.8784], ["O", 0.1874, 0.5455, 0.6553], ["N", 0.6873, 0.847, 0.6103], ["Ca", 0.9753, 0.4292, 0.9429], ["O", 0.0541, 0.285, 0.7234], ["O", 0.6459, 0.5266, 0.6788], ["O", 0.5593, 0.4296, 0.8167], ["Ca", 0.7653, 0.6233, 0.815], ["Ca", 0.8556, 0.9968, 0.9347], ["O", 0.8866, 0.2944, 0.8536], ["O", 0.6489, 0.7526, 0.7185], ["Ca", 0.7636, 0.3899, 0.8843], ["Ca", 0.0319, 0.8401, 0.6832], ["O", 0.715, 0.2865, 0.9246], ["Si", 0.1674, 0.6998, 0.896], ["O", 0.8223, 0.209, 0.606], ["N", 0.8372, 0.1803, 0.9574], ["N", 0.5446, 0.0154, 0.6095], ["Ca", 0.8697, 0.8862, 0.7414], ["O", 0.5149, 0.2504, 0.7045], ["O", 0.2358, 0.9671, 0.6619], ["N", 0.2073, 0.486, 0.9671], ["O", 0.0309, 0.0391, 0.7121], ["N", 0.3885, 0.7225, 0.6104], ["Ca", 0.6889, 0.651, 0.8914], ["Ca", 0.6996, 0.4808, 0.7202], ["Si", 0.0011, 0.6467, 0.7315], ["Si", 0.5003, 0.2692, 0.8314], ["N", 0.6428, 0.2599, 0.8421], ["O", 0.6565, 0.8163, 0.9614], ["O", 0.5308, 0.5292, 0.9648], ["N", 0.6118, 0.9631, 0.8234], ["Ca", 0.3683, 0.4539, 0.8266], ["Ca", 0.5836, 0.1058, 0.7916], ["O", 0.7296, 0.006, 0.7596], ["Si", 0.6178, 0.6702, 0.9464], ["N", 0.2479, 0.3095, 0.7923]]}, "structure_after_r2scan": {"lattice_angstrom": [[9.567, 5.524, 0.0], [-9.567, 5.524, 0.0], [0.0, 0.0, 49.227]], "sites_fractional": [["Ga", 0.9964, 0.5025, 0.5701], ["Ga", 0.1625, 0.8288, 0.5703], ["Ga", 0.9963, 0.9985, 0.5696], ["Ga", 0.1672, 0.3351, 0.5719], ["Ga", 0.3412, 0.6764, 0.5734], ["Ga", 0.3258, 0.1603, 0.5664], ["Ga", 0.4983, 0.4971, 0.5694], ["Ga", 0.6654, 0.8348, 0.5713], ["Ga", 0.5008, 0.9977, 0.5712], ["Ga", 0.6628, 0.332, 0.5657], ["Ga", 0.8282, 0.6683, 0.5702], ["Ga", 0.8326, 0.1696, 0.5688], ["N", 0.1677, 0.6649, 0.5578], ["N", 0.3314, 0.9941, 0.5575], ["N", 0.1611, 0.1659, 0.5568], ["N", 0.334, 0.5029, 0.5583], ["N", 0.5036, 0.8368, 0.5564], ["N", 0.4954, 0.3303, 0.5554], ["N", 0.6625, 0.6659, 0.5572], ["N", 0.8321, 0.0025, 0.557], ["N", 0.6644, 0.1665, 0.5559], ["N", 0.8288, 0.5013, 0.5566], ["N", 0.9984, 0.833, 0.5565], ["N", 0.0004, 0.3372, 0.5577], ["Ga", 0.168, 0.6665, 0.518], ["Ga", 0.3334, 0.9978, 0.5174], ["Ga", 0.1647, 0.1669, 0.5171], ["Ga", 0.3332, 0.5012, 0.5183], ["Ga", 0.5004, 0.8334, 0.5175], ["Ga", 0.4993, 0.3338, 0.5161], ["Ga", 0.6661, 0.667, 0.5174], ["Ga", 0.8327, 0.9998, 0.5174], ["Ga", 0.6659, 0.1653, 0.5166], ["Ga", 0.8338, 0.5013, 0.5168], ["Ga", 0.0003, 0.8335, 0.5172], ["Ga", 0.0008, 0.3343, 0.5177], ["N", 0.0, 0.5, 0.5042], ["N", 0.1667, 0.8333, 0.5042], ["N", 0.0, 0.0, 0.5042], ["N", 0.1667, 0.3333, 0.5042], ["N", 0.3333, 0.6667, 0.5042], ["N", 0.3333, 0.1667, 0.5042], ["N", 0.5, 0.5, 0.5042], ["N", 0.6667, 0.8333, 0.5042], ["N", 0.5, 0.0, 0.5042], ["N", 0.6667, 0.3333, 0.5042], ["N", 0.8333, 0.6667, 0.5042], ["N", 0.8333, 0.1667, 0.5042], ["Ga", 0.0, 0.5, 0.4644], ["Ga", 0.1667, 0.8333, 0.4644], ["Ga", 0.0, 0.0, 0.4644], ["Ga", 0.1667, 0.3333, 0.4644], ["Ga", 0.3333, 0.6667, 0.4644], ["Ga", 0.3333, 0.1667, 0.4644], ["Ga", 0.5, 0.5, 0.4644], ["Ga", 0.6667, 0.8333, 0.4644], ["Ga", 0.5, 0.0, 0.4644], ["Ga", 0.6667, 0.3333, 0.4644], ["Ga", 0.8333, 0.6667, 0.4644], ["Ga", 0.8333, 0.1667, 0.4644], ["N", 0.1667, 0.6667, 0.4514], ["N", 0.3333, 1.0, 0.4514], ["N", 0.1667, 0.1667, 0.4514], ["N", 0.3333, 0.5, 0.4514], ["N", 0.5, 0.8333, 0.4514], ["N", 0.5, 0.3333, 0.4514], ["N", 0.6667, 0.6667, 0.4514], ["N", 0.8333, 1.0, 0.4514], ["N", 0.6667, 0.1667, 0.4514], ["N", 0.8333, 0.5, 0.4514], ["N", 0.0, 0.8333, 0.4514], ["N", 1.0, 0.3333, 0.4514], ["Ga", 0.1667, 0.6667, 0.4117], ["Ga", 0.3333, 1.0, 0.4117], ["Ga", 0.1667, 0.1667, 0.4117], ["Ga", 0.3333, 0.5, 0.4117], ["Ga", 0.5, 0.8333, 0.4117], ["Ga", 0.5, 0.3333, 0.4117], ["Ga", 0.6667, 0.6667, 0.4117], ["Ga", 0.8333, 1.0, 0.4117], ["Ga", 0.6667, 0.1667, 0.4117], ["Ga", 0.8333, 0.5, 0.4117], ["Ga", 0.0, 0.8333, 0.4117], ["Ga", 1.0, 0.3333, 0.4117], ["N", 0.0, 0.5, 0.3987], ["N", 0.1667, 0.8333, 0.3987], ["N", 0.0, 0.0, 0.3987], ["N", 0.1667, 0.3333, 0.3987], ["N", 0.3333, 0.6667, 0.3987], ["N", 0.3333, 0.1667, 0.3987], ["N", 0.5, 0.5, 0.3987], ["N", 0.6667, 0.8333, 0.3987], ["N", 0.5, 0.0, 0.3987], ["N", 0.6667, 0.3333, 0.3987], ["N", 0.8333, 0.6667, 0.3987], ["N", 0.8333, 0.1667, 0.3987], ["Ga", 0.0, 0.5, 0.3589], ["Ga", 0.1667, 0.8333, 0.3589], ["Ga", 0.0, 0.0, 0.3589], ["Ga", 0.1667, 0.3333, 0.3589], ["Ga", 0.3333, 0.6667, 0.3589], ["Ga", 0.3333, 0.1667, 0.3589], ["Ga", 0.5, 0.5, 0.3589], ["Ga", 0.6667, 0.8333, 0.3589], ["Ga", 0.5, 0.0, 0.3589], ["Ga", 0.6667, 0.3333, 0.3589], ["Ga", 0.8333, 0.6667, 0.3589], ["Ga", 0.8333, 0.1667, 0.3589], ["N", 0.1667, 0.6667, 0.3459], ["N", 0.3333, 1.0, 0.3459], ["N", 0.1667, 0.1667, 0.3459], ["N", 0.3333, 0.5, 0.3459], ["N", 0.5, 0.8333, 0.3459], ["N", 0.5, 0.3333, 0.3459], ["N", 0.6667, 0.6667, 0.3459], ["N", 0.8333, 1.0, 0.3459], ["N", 0.6667, 0.1667, 0.3459], ["N", 0.8333, 0.5, 0.3459], ["N", 0.0, 0.8333, 0.3459], ["N", 1.0, 0.3333, 0.3459], ["H", 0.3333, 1.0, 0.3252], ["H", 0.1667, 0.1667, 0.3252], ["H", 0.3333, 0.5, 0.3252], ["H", 0.5, 0.8333, 0.3252], ["H", 0.6667, 0.6667, 0.3252], ["H", 0.6667, 0.1667, 0.3252], ["H", 0.8333, 0.5, 0.3252], ["H", 0.0, 0.8333, 0.3252], ["H", 1.0, 0.3333, 0.3252], ["Ga", 0.9897, 0.5066, 0.0003], ["Ga", 0.1775, 0.834, 0.9983], ["Ga", 0.0036, 0.9935, 0.9969], ["Ga", 0.1677, 0.3497, 0.9982], ["Ga", 0.306, 0.631, 0.9972], ["Ga", 0.3339, 0.1795, 0.9997], ["Ga", 0.5099, 0.504, 0.0027], ["Ga", 0.6629, 0.8308, 0.0008], ["Ga", 0.5049, 0.0187, 0.9964], ["Ga", 0.6762, 0.3337, 0.0088], ["Ga", 0.8462, 0.6504, 0.9988], ["Ga", 0.8375, 0.166, 0.9963], ["N", 0.1655, 0.6648, 0.0132], ["N", 0.3367, 0.0105, 0.0118], ["N", 0.1617, 0.1719, 0.0111], ["N", 0.3438, 0.4976, 0.0153], ["N", 0.4888, 0.8302, 0.0087], ["N", 0.5068, 0.3355, 0.0137], ["N", 0.6802, 0.6703, 0.0122], ["N", 0.8354, 0.9972, 0.011], ["N", 0.673, 0.1642, 0.0138], ["N", 0.8315, 0.497, 0.0194], ["N", 0.0057, 0.8294, 0.0116], ["N", 0.9951, 0.336, 0.0122], ["Ga", 0.1667, 0.6667, 0.0524], ["Ga", 0.3337, 0.0011, 0.0517], ["Ga", 0.1647, 0.1677, 0.0514], ["Ga", 0.3338, 0.5001, 0.0536], ["Ga", 0.496, 0.832, 0.0506], ["Ga", 0.4991, 0.3333, 0.0538], ["Ga", 0.6701, 0.6679, 0.0523], ["Ga", 0.8348, 0.0004, 0.0514], ["Ga", 0.6677, 0.1634, 0.0534], ["Ga", 0.8348, 0.5016, 0.0566], ["Ga", 0.001, 0.8328, 0.0515], ["Ga", 0.9986, 0.3336, 0.0517], ["N", 0.0, 0.5, 0.0658], ["N", 0.1667, 0.8333, 0.0658], ["N", 0.0, 0.0, 0.0658], ["N", 0.1667, 0.3333, 0.0658], ["N", 0.3333, 0.6667, 0.0658], ["N", 0.3333, 0.1667, 0.0658], ["N", 0.5, 0.5, 0.0658], ["N", 0.6667, 0.8333, 0.0658], ["N", 0.5, 0.0, 0.0658], ["N", 0.6667, 0.3333, 0.0658], ["N", 0.8333, 0.6667, 0.0658], ["N", 0.8333, 0.1667, 0.0658], ["Ga", 0.0, 0.5, 0.1055], ["Ga", 0.1667, 0.8333, 0.1055], ["Ga", 0.0, 0.0, 0.1055], ["Ga", 0.1667, 0.3333, 0.1055], ["Ga", 0.3333, 0.6667, 0.1055], ["Ga", 0.3333, 0.1667, 0.1055], ["Ga", 0.5, 0.5, 0.1055], ["Ga", 0.6667, 0.8333, 0.1055], ["Ga", 0.5, 0.0, 0.1055], ["Ga", 0.6667, 0.3333, 0.1055], ["Ga", 0.8333, 0.6667, 0.1055], ["Ga", 0.8333, 0.1667, 0.1055], ["N", 0.1667, 0.6667, 0.1185], ["N", 0.3333, 1.0, 0.1185], ["N", 0.1667, 0.1667, 0.1185], ["N", 0.3333, 0.5, 0.1185], ["N", 0.5, 0.8333, 0.1185], ["N", 0.5, 0.3333, 0.1185], ["N", 0.6667, 0.6667, 0.1185], ["N", 0.8333, 1.0, 0.1185], ["N", 0.6667, 0.1667, 0.1185], ["N", 0.8333, 0.5, 0.1185], ["N", 0.0, 0.8333, 0.1185], ["N", 1.0, 0.3333, 0.1185], ["Ga", 0.1667, 0.6667, 0.1583], ["Ga", 0.3333, 1.0, 0.1583], ["Ga", 0.1667, 0.1667, 0.1583], ["Ga", 0.3333, 0.5, 0.1583], ["Ga", 0.5, 0.8333, 0.1583], ["Ga", 0.5, 0.3333, 0.1583], ["Ga", 0.6667, 0.6667, 0.1583], ["Ga", 0.8333, 1.0, 0.1583], ["Ga", 0.6667, 0.1667, 0.1583], ["Ga", 0.8333, 0.5, 0.1583], ["Ga", 0.0, 0.8333, 0.1583], ["Ga", 1.0, 0.3333, 0.1583], ["N", 0.0, 0.5, 0.1713], ["N", 0.1667, 0.8333, 0.1713], ["N", 0.0, 0.0, 0.1713], ["N", 0.1667, 0.3333, 0.1713], ["N", 0.3333, 0.6667, 0.1713], ["N", 0.3333, 0.1667, 0.1713], ["N", 0.5, 0.5, 0.1713], ["N", 0.6667, 0.8333, 0.1713], ["N", 0.5, 0.0, 0.1713], ["N", 0.6667, 0.3333, 0.1713], ["N", 0.8333, 0.6667, 0.1713], ["N", 0.8333, 0.1667, 0.1713], ["Ga", 0.0, 0.5, 0.211], ["Ga", 0.1667, 0.8333, 0.211], ["Ga", 0.0, 0.0, 0.211], ["Ga", 0.1667, 0.3333, 0.211], ["Ga", 0.3333, 0.6667, 0.211], ["Ga", 0.3333, 0.1667, 0.211], ["Ga", 0.5, 0.5, 0.211], ["Ga", 0.6667, 0.8333, 0.211], ["Ga", 0.5, 0.0, 0.211], ["Ga", 0.6667, 0.3333, 0.211], ["Ga", 0.8333, 0.6667, 0.211], ["Ga", 0.8333, 0.1667, 0.211], ["N", 0.1667, 0.6667, 0.224], ["N", 0.3333, 1.0, 0.224], ["N", 0.1667, 0.1667, 0.224], ["N", 0.3333, 0.5, 0.224], ["N", 0.5, 0.8333, 0.224], ["N", 0.5, 0.3333, 0.224], ["N", 0.6667, 0.6667, 0.224], ["N", 0.8333, 1.0, 0.224], ["N", 0.6667, 0.1667, 0.224], ["N", 0.8333, 0.5, 0.224], ["N", 0.0, 0.8333, 0.224], ["N", 1.0, 0.3333, 0.224], ["H", 0.3333, 1.0, 0.2448], ["H", 0.1667, 0.1667, 0.2448], ["H", 0.3333, 0.5, 0.2448], ["H", 0.5, 0.8333, 0.2448], ["H", 0.6667, 0.6667, 0.2448], ["H", 0.6667, 0.1667, 0.2448], ["H", 0.8333, 0.5, 0.2448], ["H", 0.0, 0.8333, 0.2448], ["H", 1.0, 0.3333, 0.2448], ["Si", 0.4715, 0.1331, 0.732], ["Ca", 0.8474, 0.0257, 0.8028], ["Si", 0.6675, 0.1723, 0.6183], ["O", 0.0813, 0.7244, 0.7605], ["Si", 0.6873, 0.1273, 0.9404], ["Si", 0.4935, 0.6052, 0.7258], ["O", 0.8513, 0.858, 0.6532], ["Ca", 0.3536, 0.8378, 0.8294], ["Si", 0.8593, 0.8774, 0.8649], ["O", 0.15, 0.8242, 0.8982], ["O", 0.9006, 0.6974, 0.7221], ["O", 0.2974, 0.7018, 0.9145], ["O", 0.3781, 0.8653, 0.7838], ["O", 0.6179, 0.2913, 0.6061], ["O", 0.9541, 0.0005, 0.8432], ["N", 0.0509, 0.2092, 0.6689], ["Ca", 0.246, 0.7562, 0.6463], ["Ca", 0.4311, 0.8388, 0.9462], ["O", 0.2786, 0.1962, 0.9064], ["Ca", 0.4615, 0.0669, 0.671], ["O", 0.0181, 0.9681, 0.9597], ["Ca", 0.3423, 0.5171, 0.6314], ["Ca", 0.6219, 0.9351, 0.7208], ["O", 0.1701, 0.3379, 0.6087], ["Si", 0.805, 0.3142, 0.8303], ["N", 0.3664, 0.2315, 0.854], ["Si", 0.5351, 0.853, 0.6235], ["Ca", 0.1547, 0.0973, 0.6392], ["O", 0.3513, 0.2342, 0.9635], ["Ca", 0.3228, 0.4071, 0.9397], ["O", 0.513, 0.4809, 0.7393], ["Si", 0.9909, 0.1484, 0.7008], ["O", 0.4982, 0.45, 0.6072], ["O", 0.1737, 0.8916, 0.8312], ["Ca", 0.1513, 0.1791, 0.7532], ["Ca", 0.4513, 0.319, 0.7757], ["O", 0.9771, 0.6553, 0.6514], ["O", 0.9367, 0.9293, 0.8942], ["Ca", 0.4216, 0.3532, 0.6883], ["O", 0.6078, 0.2095, 0.7522], ["O", 0.8898, 0.4682, 0.7388], ["N", 0.5441, 0.8696, 0.658], ["Ca", 0.9913, 0.738, 0.9397], ["O", 0.8519, 0.7236, 0.8578], ["O", 0.1177, 0.6556, 0.7116], ["O", 0.8766, 0.4864, 0.8308], ["Ca", 0.2021, 0.9242, 0.7832], ["N", 0.8384, 0.6879, 0.6092], ["O", 0.4459, 0.6709, 0.8352], ["Ca", 0.4252, 0.6716, 0.8834], ["O", 0.7017, 0.2176, 0.6498], ["O", 0.5112, 0.629, 0.9212], ["Si", 0.6106, 0.8013, 0.8353], ["N", 0.6818, 0.8199, 0.8672], ["Ca", 0.0939, 0.4214, 0.8705], ["O", 0.9634, 0.5215, 0.6072], ["Ca", 0.0324, 0.6903, 0.8507], ["O", 0.018, 0.9883, 0.7794], ["O", 0.4198, 0.1433, 0.8072], ["Ca", 0.0174, 0.358, 0.6348], ["O", 0.2212, 0.6701, 0.865], ["Ca", 0.5309, 0.7841, 0.7819], ["Ca", 0.5705, 0.321, 0.9457], ["Ca", 0.635, 0.7136, 0.6736], ["O", 0.4583, 0.2779, 0.6484], ["O", 0.8171, 0.0766, 0.7013], ["O", 0.1302, 0.7976, 0.6077], ["Ca", 0.237, 0.0367, 0.942], ["Si", 0.4688, 0.2959, 0.6164], ["O", 0.3217, 0.4255, 0.8797], ["Ca", 0.2939, 0.7812, 0.7416], ["O", 0.7656, 0.6994, 0.9343], ["O", 0.69, 0.7621, 0.8106], ["N", 0.0078, 0.5344, 0.8998], ["O", 0.3332, 0.1154, 0.748], ["Ca", 0.1662, 0.1057, 0.8182], ["O", 0.4186, 0.6729, 0.7436], ["Ca", 0.7945, 0.0484, 0.6564], ["Si", 0.9803, 0.6715, 0.6189], ["Ca", 0.6924, 0.058, 0.8687], ["O", 0.5448, 0.3962, 0.8969], ["O", 0.2117, 0.8382, 0.9614], ["N", 0.5359, 0.0805, 0.9589], ["Si", 0.8319, 0.8368, 0.6202], ["O", 0.9732, 0.9767, 0.6074], ["Si", 0.3825, 0.3127, 0.8841], ["Ca", 0.8487, 0.2595, 0.7524], ["O", 0.6553, 0.0064, 0.9168], ["Ca", 0.7386, 0.462, 0.6481], ["O", 0.3307, 0.1666, 0.6039], ["O", 0.4056, 0.5461, 0.6971], ["Ca", 0.1629, 0.477, 0.6977], ["N", 0.9008, 0.5531, 0.9693], ["O", 0.8199, 0.2495, 0.8014], ["O", 0.4468, 0.9848, 0.7194], ["Ca", 0.165, 0.0068, 0.8751], ["O", 0.1858, 0.5367, 0.6554], ["N", 0.6836, 0.8415, 0.6103], ["Ca", 0.9661, 0.4149, 0.9436], ["O", 0.0452, 0.2713, 0.7252], ["O", 0.6454, 0.5186, 0.6793], ["O", 0.5609, 0.4141, 0.8181], ["Ca", 0.7645, 0.6079, 0.8165], ["Ca", 0.8459, 0.9687, 0.9349], ["O", 0.8819, 0.2764, 0.8558], ["O", 0.6494, 0.7413, 0.7191], ["Ca", 0.768, 0.3827, 0.8845], ["Ca", 0.0251, 0.833, 0.6839], ["O", 0.7237, 0.2728, 0.9232], ["Si", 0.1663, 0.6835, 0.8971], ["O", 0.8195, 0.2067, 0.6059], ["N", 0.8369, 0.1645, 0.9578], ["N", 0.542, 0.0097, 0.6095], ["Ca", 0.8712, 0.8714, 0.7433], ["O", 0.513, 0.2356, 0.7055], ["O", 0.2304, 0.961, 0.6629], ["N", 0.2051, 0.4818, 0.9678], ["O", 0.0229, 0.0265, 0.713], ["N", 0.3838, 0.7165, 0.6103], ["Ca", 0.6834, 0.6319, 0.8926], ["Ca", 0.6994, 0.4682, 0.7203], ["Si", 0.9976, 0.6342, 0.7339], ["Si", 0.4991, 0.253, 0.8325], ["N", 0.6384, 0.2409, 0.8441], ["O", 0.6345, 0.8019, 0.9624], ["O", 0.5418, 0.5169, 0.9641], ["N", 0.6081, 0.9464, 0.8263], ["Ca", 0.37, 0.4389, 0.8282], ["Ca", 0.5808, 0.0847, 0.7929], ["O", 0.719, 0.984, 0.7631], ["Si", 0.6157, 0.6633, 0.9468], ["N", 0.2546, 0.301, 0.7931]]}, "definitions": "The barrier for holes is the channel's valence edge less the insulator's, and that for electrons is the insulator's conduction edge less the channel's. By our own rule, the glass's valence edge passes over one filled level for every 20 anions, which in oxides usually puts it 0.2 to 0.7 eV under the highest, and with nitrogen can put it further. Its conduction edge passes over up to as many empty levels that are spread over fewer than ten atoms.", "run_times": ["r²SCAN and HSE06 on the channel's crystal (4 atoms): 11 s on 16 vCPUs (Intel Xeon).", "melt, quench and vibrations of the glass with PET-MAD, 6 runs (116 atoms): 1,782 to 2,125 s each on 4 vCPUs (AMD EPYC).", "r²SCAN relaxation of the glass in the DFT code, 6 runs (116 atoms): 128 to 1,029 s each on 16 vCPUs (AMD EPYC, Intel Xeon).", "levels of the glass in the DFT code, once with HSE06 and twice with dielectric-dependent PBE0, 6 runs (116 atoms): 261 to 667 s each on 16 vCPUs (AMD EPYC, Intel Xeon).", "melt and quench of the insulator on the channel with PET-MAD, 10 runs (300 atoms): 845 to 1,968 s each on 16 vCPUs (AMD EPYC, Intel Xeon).", "r²SCAN relaxation of the stack in the DFT code, 10 runs (390 atoms): 412 to 1,618 s each on 16 vCPUs (AMD EPYC, Intel Xeon)."]}